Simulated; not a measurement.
{"formula": "SbSe2", "space_group": "Cmcm", "property": "Bader charges", "method": {"name": "r²SCAN+rVV10, with Bader's analysis of the density", "program": "our DFT code", "known_error": "In our tests on over 100 crystals, our DFT code's and VASP's mean charges of an element differed by 0.01 e in the median, and by about 0.3 e at most, in perchlorates, where our DFT code's match a calculation with all the electrons."}, "notes": ["Sites are numbered by element in the order of the structure's list, and are given only where an element's atoms differ by 0.05 e or more.", "A Bader charge is not an oxidation state: in a salt it's usually smaller, and in an alloy it also counts how the atoms share the space.", "Our own script averages the atoms' charges, and gives any maximum of the density on a bond between two like atoms of a non-metal or metalloid to those atoms.", "Electrons between the atoms, as in an electride, count as an atom's unless the density has a maximum there.", "The values leave out spin–orbit coupling."], "values": {"mean_charges_e": {"Sb": 1.0, "Se": -0.5}, "charges_of_unlike_sites_e": {"Se1": -0.35, "Se2": -0.65}, "mean_basin_volumes_Å3": {"Sb": 22.0, "Se": 27.6}}, "structure": {"cell": {"a": 3.987, "b": 13.931, "c": 5.563}, "sites": [["Sb", "4c", 0, 0.1622, 0.25], ["Se", "4c", 0, 0.5179, 0.25], ["Se", "4c", 0, 0.8153, 0.25]], "relaxed_in": "r²SCAN+rVV10", "starting_structure": "a calculated one from the Alexandria database"}, "ground_state": {"method": "r²SCAN+rVV10", "program": "our DFT code", "energy_above_hull_meV_per_atom": 93, "magnetic_order": "none"}, "notes_on_the_results": {"notes": ["The remaining notes are on the crystal's structure and ground state.", "The crystal lies 93 meV per atom above another structure of this formula, one built by analogy with a form of BiSe₂, in space group C2/m, whose strongest bonds, judged by their lengths, form layers."]}, "run_times": {"this_property": ["Our DFT code, r²SCAN+rVV10 single point with Bader charges (6 atoms, 576 k-points): 25 s on 4 vCPUs (AMD EPYC)."]}}